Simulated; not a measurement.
{"material": "amorphous SiO₂/largely crystalline HfO₂ with an oxide layer of 75% Sc and 25% Bi", "family": "dipole layers between amorphous silica and largely crystalline hafnia", "design": {"dopant": "Bi", "codopant": "Sc", "share": 75}, "added_cations_1e14_per_cm2": {"Bi": 1.81, "Sc": 5.44}, "method": "Learned potentials made this structure. NEP89 quenched the two films, and PET-MAD relaxed them, and then, with every mass set to 25 u, melted the middle of the stack at 5000 K, held it at 3200 K for 4.5 ps, cooled it to 1400 K in 9 ps and then to 100 K, and relaxed it. r²SCAN at 500 eV (PAW, Γ point, dipole correction) then relaxed it for up to 12 steps, towards 0.12 eV/Å. Atoms tagged 0 stayed where the potentials put them, and those tagged 2 moved as one body. The undoped stacks' and crystalline oxides' values were calculated beforehand in the DFT code, with the same PAW files. A threshold shift is the vacuum step of a blank, which is the same stack with a layer of HfO₂, less this stack's.", "check_against_measurements": "This method missed its check: for six elements, differences between mean shifts were 0.32 V off, where 0.25 was allowed and predicting no change gives 0.44. That supports a large change's direction, and not its size. The other quantities are unchecked. No measured shift was compared for Bi. Measured with Sc alone, in other stacks: −0.05 V for a whole film of its oxide, with fixed charge taken out (Adachi et al., ECS Transactions 11(4), 157, 2007).", "limits": "There is no silicon channel, gate metal or fixed charge, and the layer was put at the interface by hand. The potentials have no explicit long-range electrostatics. PET-MAD's energies favour large dipoles more than r²SCAN's do, so it probably exaggerates differences between layers. The slab's free faces can set its gap. The melt's height is fixed by an assumed volume for each oxide, which the added thickness mostly repeats.", "note": "This is one small glass. Its step scatters from glass to glass by 0.6 to 1.2 V, depending on the layer, so only the mean of many is a prediction. A state's shares are as the DFT code divides it among the atoms, and another division would give other shares.", "zero_of_the_shifts": "The blank only adds HfO₂ to HfO₂, which should shift nothing, yet its vacuum step lies 0.26 ± 0.05 V from that of the stack with no layer, for an unknown cause. So the zero of these shifts is unsure by about that much, and those from the blank were mostly more negative than the measured ones.", "threshold_shift_of_all_cells_V": {"mean": -0.292, "standard_error": 0.066, "cells": 126, "mean_from_the_stack_with_no_layer": -0.022}, "r2SCAN": {"vacuum_step_hafnia_less_silica_eV": 0.197, "slab_gap_eV": 2.18, "highest_filled_state_shares": {"Si": 0.0, "O": 0.95, "Hf": 0.04, "Bi": 0.0, "Sc": 0.0}, "lowest_empty_state_shares": {"Si": 0.04, "O": 0.4, "Hf": 0.0, "Bi": 0.56, "Sc": 0.0}, "threshold_shift_V": -1.891, "largest_force_left_eV_per_angstrom": 0.11, "dopants": {"Bi": {"effective_coordination_number": 3.12, "oxygen_bond_angstrom": 2.153, "share_of_its_oxygens_on_Si": 0.67, "share_of_its_oxygens_on_Hf": 0.33}, "Sc": {"effective_coordination_number": 4.69, "oxygen_bond_angstrom": 2.06, "share_of_its_oxygens_on_Si": 0.09, "share_of_its_oxygens_on_Hf": 0.91}}, "Si_O_Si_bridges": 43, "oxygens_on_one_Si": 10, "O_O_bonds": 0}, "structure_from_the_learned_potentials": {"cell_angstrom": [10.5, 10.5, 29.0], "elements": "Si O O O O O Si O O O O O Si Si O Si O O O Si O O O Si O Si Si Si O O Si Si O Si Si Si O O O Si Si O Si O O Si O O O O O Si O Si O O O O Si O Si O Si O O O O O O O O O O O O O O O Hf Hf O O O O O Hf Hf Hf Hf O O O O O O O Hf O Hf Hf O Hf O Hf Hf O O O O O Hf O O O O O O Hf O O O Hf O O Hf Hf O Hf O O Hf O Hf Hf O Hf O O O O O O Hf Hf Bi Sc Bi Sc O Sc O O O O O Sc Sc O O Sc O O O O", "tags": "11011111001111111000010010000111011000100000100000101010101000101110011111122212122121211121221121222221222111211212211212111112221221221112221111111111111111111111", "positions_angstrom": [[10.372, 0.703, 11.413], [1.675, 4.729, 12.814], [5.498, 1.942, 7.81], [4.945, 5.586, 15.518], [0.272, 3.112, 14.802], [3.446, 6.968, 10.592], [2.328, 6.435, 9.482], [6.067, 4.165, 13.865], [8.62, 5.064, 6.71], [3.021, 6.167, 8.016], [6.346, 3.938, 17.89], [7.268, 3.958, 11.466], [4.539, 6.064, 11.443], [5.207, 0.469, 13.038], [2.131, 2.666, 11.31], [8.649, 6.7, 13.509], [5.978, 6.102, 10.74], [2.45, 4.68, 5.807], [6.457, 4.384, 8.039], [3.416, 8.642, 6.271], [3.221, 0.674, 7.45], [8.14, 5.67, 9.369], [1.993, 8.897, 7.067], [6.089, 3.212, 6.988], [9.431, 8.122, 13.598], [8.752, 9.887, 7.332], [2.376, 6.126, 6.502], [6.188, 8.374, 7.822], [5.011, 3.895, 5.984], [3.765, 1.321, 9.875], [2.322, 4.254, 11.444], [2.768, 1.202, 11.19], [9.232, 0.253, 6.033], [7.482, 5.487, 10.854], [9.676, 2.123, 14.167], [0.744, 7.982, 7.594], [3.233, 3.182, 7.803], [9.786, 8.64, 7.505], [1.14, 7.519, 9.141], [7.53, 5.58, 7.826], [8.826, 3.444, 6.611], [0.48, 1.343, 7.65], [0.002, 1.269, 6.091], [3.533, 9.895, 5.241], [1.722, 5.077, 10.153], [3.462, 3.5, 6.203], [7.404, 2.807, 6.14], [4.726, 8.61, 7.204], [8.807, 0.345, 8.652], [3.287, 2.171, 5.297], [3.935, 4.552, 11.434], [3.953, 1.818, 8.352], [10.301, 1.432, 12.831], [2.821, 0.724, 5.844], [1.46, 0.182, 11.199], [9.991, 2.781, 5.684], [3.713, 0.737, 12.409], [9.069, 2.975, 8.153], [5.788, 5.767, 14.139], [6.768, 6.92, 7.404], [9.789, 1.638, 8.71], [0.836, 6.633, 6.664], [6.982, 3.2, 12.894], [7.237, 9.408, 7.158], [7.413, 9.283, 16.299], [10.166, 1.832, 10.241], [5.988, 9.778, 12.272], [3.229, 7.18, 5.59], [1.272, 0.677, 5.33], [8.383, 6.302, 11.93], [8.363, 2.941, 13.638], [6.313, 8.687, 9.42], [3.109, 8.81, 16.184], [8.977, 5.452, 20.136], [8.953, 1.866, 20.031], [10.072, 5.396, 23.71], [2.015, 5.401, 23.749], [7.584, 3.653, 21.941], [2.328, 5.406, 18.381], [0.867, 0.146, 23.33], [1.282, 3.666, 18.111], [10.11, 3.645, 21.753], [2.017, 8.895, 23.749], [3.716, 8.906, 19.982], [4.817, 5.407, 23.691], [10.339, 0.191, 19.657], [3.448, 8.9, 22.215], [10.327, 3.625, 19.582], [0.917, 4.998, 14.602], [1.024, 9.052, 19.671], [4.819, 1.907, 23.693], [8.971, 8.906, 20.131], [10.109, 7.147, 21.753], [4.858, 7.152, 21.733], [0.936, 5.434, 19.848], [6.229, 5.436, 19.967], [8.7, 5.403, 22.237], [2.169, 5.302, 16.196], [8.7, 1.903, 22.237], [0.868, 7.148, 23.332], [7.586, 7.155, 21.942], [6.108, 0.155, 23.325], [4.817, 8.904, 23.689], [2.586, 8.871, 18.269], [0.869, 3.647, 23.332], [2.329, 0.147, 21.931], [4.857, 3.65, 21.736], [3.603, 2.063, 16.19], [9.058, 7.203, 18.123], [3.651, 5.407, 20.063], [6.11, 3.654, 23.324], [9.363, 10.311, 17.938], [6.233, 2.098, 19.802], [7.257, 5.405, 23.754], [3.729, 1.844, 19.942], [2.332, 3.65, 21.934], [10.073, 8.903, 23.709], [5.263, 0.238, 19.67], [3.861, 3.848, 18.017], [2.019, 1.896, 23.749], [6.87, 0.248, 18.312], [6.11, 7.155, 23.321], [6.237, 8.903, 19.91], [1.333, 7.219, 18.054], [5.121, 7.143, 19.577], [5.921, 0.114, 16.422], [1.261, 10.037, 14.45], [3.449, 1.9, 22.217], [7.26, 1.906, 23.759], [7.582, 0.156, 21.943], [5.114, 3.786, 19.67], [7.257, 8.906, 23.755], [3.448, 5.402, 22.217], [5.005, 3.492, 16.376], [2.329, 7.15, 21.93], [8.7, 8.906, 22.236], [6.536, 7.164, 18.112], [4.775, 6.447, 13.03], [0.979, 1.804, 19.68], [4.856, 0.153, 21.736], [10.077, 1.897, 23.706], [10.108, 0.143, 21.75], [10.394, 7.21, 19.613], [7.72, 8.79, 18.476], [7.134, 10.294, 10.573], [2.716, 0.182, 15.666], [9.586, 9.646, 15.923], [0.889, 8.516, 13.377], [3.8, 7.004, 17.959], [7.756, 5.508, 18.54], [9.274, 10.028, 11.276], [1.802, 0.207, 17.513], [9.6, 5.65, 14.271], [6.418, 2.008, 16.314], [4.92, 0.105, 14.595], [3.257, 6.912, 15.749], [2.48, 2.062, 18.279], [8.94, 3.762, 18.144], [4.441, 10.348, 17.806], [7.639, 2.22, 18.35], [1.765, 7.051, 14.277], [6.108, 1.833, 12.743], [7.154, 6.62, 14.213], [9.114, 1.029, 15.216]]}, "structure_after_r2SCAN": {"cell_angstrom": [10.5, 10.5, 29.0], "elements": "Si O O O O O Si O O O O O Si Si O Si O O O Si O O O Si O Si Si Si O O Si Si O Si Si Si O O O Si Si O Si O O Si O O O O O Si O Si O O O O Si O Si O Si O O O O O O O O O O O O O O O Hf Hf O O O O O Hf Hf Hf Hf O O O O O O O Hf O Hf Hf O Hf O Hf Hf O O O O O Hf O O O O O O Hf O O O Hf O O Hf Hf O Hf O O Hf O Hf Hf O Hf O O O O O O Hf Hf Bi Sc Bi Sc O Sc O O O O O Sc Sc O O Sc O O O O", "tags": "11011111001111111000010010000111011000100000100000101010101000101110011111122212122121211121221121222221222111211212211212111112221221221112221111111111111111111111", "positions_angstrom": [[10.344, 0.867, 11.455], [1.791, 4.804, 12.829], [5.498, 1.942, 7.81], [4.796, 5.85, 15.322], [0.2, 3.35, 14.769], [3.466, 7.101, 10.469], [2.319, 6.506, 9.462], [5.951, 4.394, 13.636], [8.62, 5.064, 6.71], [3.021, 6.167, 8.016], [6.09, 4.366, 17.727], [7.25, 4.042, 11.316], [4.558, 6.198, 11.299], [5.168, 0.667, 12.968], [2.123, 2.802, 11.177], [8.577, 6.862, 13.445], [5.994, 6.194, 10.588], [2.45, 4.68, 5.807], [6.457, 4.384, 8.039], [3.416, 8.642, 6.271], [3.221, 0.674, 7.45], [8.198, 5.722, 9.318], [1.993, 8.897, 7.067], [6.089, 3.212, 6.988], [9.29, 8.305, 13.506], [8.752, 9.887, 7.332], [2.376, 6.126, 6.502], [6.188, 8.374, 7.822], [5.011, 3.895, 5.984], [3.748, 1.327, 9.861], [2.352, 4.372, 11.416], [2.726, 1.326, 11.159], [9.232, 0.253, 6.033], [7.488, 5.577, 10.778], [9.584, 2.403, 14.114], [0.744, 7.982, 7.594], [3.233, 3.182, 7.803], [9.786, 8.64, 7.505], [1.124, 7.574, 9.135], [7.53, 5.58, 7.826], [8.826, 3.444, 6.611], [0.48, 1.343, 7.65], [0.002, 1.269, 6.091], [3.533, 9.895, 5.241], [1.673, 5.208, 10.179], [3.462, 3.5, 6.203], [7.404, 2.807, 6.14], [4.726, 8.61, 7.204], [8.807, 0.345, 8.652], [3.287, 2.171, 5.297], [3.957, 4.683, 11.303], [3.953, 1.818, 8.352], [10.231, 1.748, 12.766], [2.821, 0.724, 5.844], [1.421, 0.312, 11.239], [9.991, 2.781, 5.684], [3.669, 0.963, 12.391], [9.069, 2.975, 8.153], [5.699, 5.979, 13.986], [6.768, 6.92, 7.404], [9.789, 1.638, 8.71], [0.836, 6.633, 6.664], [6.925, 3.389, 12.784], [7.237, 9.408, 7.158], [7.2, 9.65, 16.164], [10.158, 1.91, 10.214], [5.882, 9.925, 12.213], [3.229, 7.18, 5.59], [1.272, 0.677, 5.33], [8.337, 6.409, 11.872], [8.293, 3.247, 13.57], [6.298, 8.731, 9.412], [2.903, 9.178, 15.992], [8.722, 5.886, 19.948], [8.688, 2.291, 19.837], [9.786, 5.827, 23.532], [1.729, 5.832, 23.572], [7.298, 4.084, 21.764], [2.089, 5.806, 18.242], [0.581, 0.577, 23.152], [1.02, 4.088, 17.942], [9.824, 4.076, 21.575], [1.731, 9.326, 23.572], [3.447, 9.31, 19.794], [4.531, 5.838, 23.514], [10.067, 0.604, 19.503], [3.162, 9.331, 22.037], [10.061, 4.048, 19.408], [0.887, 5.229, 14.524], [0.769, 9.475, 19.46], [4.533, 2.338, 23.515], [8.719, 9.321, 19.964], [9.823, 7.578, 21.576], [4.572, 7.583, 21.555], [0.683, 5.852, 19.688], [5.981, 5.861, 19.807], [8.414, 5.834, 22.06], [2.095, 5.629, 16.072], [8.414, 2.334, 22.059], [0.582, 7.579, 23.154], [7.3, 7.586, 21.764], [5.822, 0.586, 23.147], [4.531, 9.336, 23.511], [2.336, 9.271, 18.084], [0.583, 4.078, 23.154], [2.043, 0.578, 21.754], [4.571, 4.082, 21.559], [3.362, 2.436, 15.95], [8.821, 7.633, 17.938], [3.402, 5.831, 19.882], [5.824, 4.085, 23.147], [9.133, 10.687, 17.767], [5.97, 2.524, 19.635], [6.971, 5.836, 23.576], [3.458, 2.235, 19.77], [2.046, 4.082, 21.757], [9.787, 9.334, 23.531], [5.004, 0.663, 19.519], [3.596, 4.179, 17.874], [1.733, 2.328, 23.572], [6.651, 0.66, 18.189], [5.824, 7.586, 23.144], [5.974, 9.318, 19.761], [1.095, 7.607, 17.868], [4.868, 7.564, 19.42], [5.725, 0.5, 16.332], [1.044, 10.305, 14.287], [3.163, 2.331, 22.04], [6.974, 2.338, 23.582], [7.296, 0.588, 21.765], [4.867, 4.206, 19.513], [6.971, 9.337, 23.578], [3.162, 5.833, 22.039], [4.74, 3.862, 16.248], [2.043, 7.581, 21.752], [8.414, 9.337, 22.058], [6.277, 7.587, 17.949], [4.76, 6.681, 12.84], [0.716, 2.207, 19.485], [4.57, 0.584, 21.558], [9.791, 2.328, 23.528], [9.822, 0.574, 21.573], [10.144, 7.623, 19.44], [7.464, 9.196, 18.343], [7.131, 10.322, 10.587], [2.488, 0.552, 15.484], [9.368, 9.912, 15.821], [0.727, 8.761, 13.256], [3.573, 7.395, 17.765], [7.495, 5.927, 18.362], [9.288, 10.154, 11.355], [1.567, 0.587, 17.286], [9.554, 5.846, 14.201], [6.168, 2.401, 16.178], [4.834, 0.355, 14.502], [3.135, 7.282, 15.62], [2.208, 2.452, 18.109], [8.686, 4.189, 17.966], [4.198, 10.754, 17.647], [7.38, 2.654, 18.184], [1.661, 7.284, 14.096], [6.122, 1.978, 12.624], [7.081, 6.786, 14.132], [8.949, 1.301, 15.096]]}, "run_times": ["melt and quench of 2 cells with the learned potential PET-MAD, 64 runs (164 atoms): 3,296 to 5,388 s each on 4 vCPUs (AMD EPYC).", "r²SCAN relaxation, 126 runs (164 atoms): 92 to 1,962 s each on 16 vCPUs (AMD EPYC, Intel Xeon).", "HSE06 single point, 4 runs (164 atoms): 405 to 858 s each on 16 vCPUs (AMD EPYC, Intel Xeon)."]}